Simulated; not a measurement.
{"formula": "SiC", "space_group": "P6_3mc", "property": "spin–orbit splittings at the band edges", "method": {"name": "r²SCAN with spin–orbit coupling", "program": "our DFT code", "known_error": "In our tests on 11 semiconductors with no atom heavier than tellurium, r²SCAN's split-off energies were typically 5% under the measured ones (in Carrier and Wei, arXiv:cond-mat/0403409), while its gaps are usually too narrow, and its spin splittings have had only one test against measurement (Sakano et al., arXiv:1205.3005)."}, "notes": ["The bands, and so the gap, were made self-consistent with spin–orbit coupling, with no atom moved.", "The remaining notes are on the crystal's structure and ground state.", "A crystal with this formula and space group has been made, but this one began from another, predicted structure, and needn't have the same arrangement of atoms.", "The gap in r²SCAN is typically 20 to 30% too narrow, by our tests."], "caution": "The crystal's structure or ground state is in some doubt; see the notes after the results.", "structure": {"cell": {"a": 3.078, "c": 10.076}, "sites": [["Si", "2a", 0, 0, 0], ["Si", "2b", "1/3", "2/3", 0.25], ["C", "2a", 0, 0, 0.1874], ["C", "2b", "1/3", "2/3", 0.4381]], "relaxed_in": "r²SCAN", "starting_structure": "a calculated one from the Alexandria database"}, "values": {"r²SCAN_gap_without_the_coupling_eV": 2.6, "r²SCAN_gap_with_the_coupling_eV": 2.59, "valence_top_at": "Γ", "conduction_bottom_at": "M", "valence_spin_splitting_meV": 0, "valence_spin_splitting_coefficient_α_eV_Å": "under 0.05", "conduction_spin_splitting_meV": 0, "conduction_spin_splitting_coefficient_α_eV_Å": "under 0.05"}, "measured": ["Measured: band gap 3.26 eV (4H, below 5 K).", "Measured: band gap 3.3 eV (4H, approximate).", "Measured: band gap 3.3 eV (4H, indirect)."], "ground_state": {"method": "r²SCAN", "program": "our DFT code", "energy_above_hull_meV_per_atom": 0, "magnetic_order": "none"}, "notes_on_the_results": {"notes": ["Without the coupling, the valence edge at Γ has three levels within 52 meV. With it, the second pair of levels there lies 8.1 meV lower than the first, and the third 57 meV lower. The closest fit to one threefold level has a split-off energy of 13 meV. That doesn't count as a value, since unrelated levels can fit so small an energy by chance.", "Without the coupling, the conduction edge isn't a threefold level that lies clear of the other bands, so it gets no split-off energy.", "Spins at the valence edge: the band's two branches lie within 1 meV of each other. Near Γ they have no splitting that is linear in k, or one with a coefficient under 0.05 eV Å.", "Spins at the conduction edge: the band's two branches lie within 1 meV of each other. Near M they have no splitting that is linear in k, or one with a coefficient under 0.05 eV Å.", "The remaining notes are on the crystal's structure and ground state.", "Another structure of this formula is level with the crystal within the error of its estimate. The estimate rests on a stored DFT result in VASP's r²SCAN, shifted by a fit to the scale of our DFT code's r²SCAN. Only the shift depends on a structure that a learned potential relaxed."]}, "run_times": {"this_property": ["Our DFT code, r²SCAN+SOC single point with band energies (8 atoms, 192 k-points, with a search for the band edges): 16 s on 16 vCPUs (AMD EPYC)."]}}